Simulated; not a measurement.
{"formula": "Ta5Nb4Au", "space_group": "P4/mmm", "property": "Bader charges", "method": {"name": "r²SCAN, with Bader's analysis of the density", "program": "our DFT code", "known_error": "In our tests on over 100 crystals, our DFT code's and VASP's mean charges of an element differed by 0.01 e in the median, and by about 0.3 e at most, in perchlorates, where our DFT code's match a calculation with all the electrons."}, "notes": ["Sites are numbered by element in the order of the structure's list, and are given only where an element's atoms differ by 0.05 e or more.", "A Bader charge is not an oxidation state: in a salt it's usually smaller, and in an alloy it also counts how the atoms share the space.", "Our own script averages the atoms' charges, and gives any maximum of the density on a bond between two like atoms of a non-metal or metalloid to those atoms.", "Electrons between the atoms, as in an electride, count as an atom's unless the density has a maximum there.", "The values leave out spin–orbit coupling."], "values": {"mean_charges_e": {"Ta": 0.17, "Nb": 0.13, "Au": -1.38}, "charges_of_unlike_sites_e": {"Ta1": -0.13, "Ta2": -0.02, "Ta3": 0.52}, "mean_basin_volumes_Å3": {"Ta": 18.0, "Nb": 17.0, "Au": 21.7}}, "structure": {"cell": {"a": 3.331, "c": 16.17}, "sites": [["Ta", "1a", 0, 0, 0], ["Ta", "2g", 0, 0, 0.2044], ["Ta", "2g", 0, 0, 0.3975], ["Nb", "2h", 0.5, 0.5, 0.1002], ["Nb", "2h", 0.5, 0.5, 0.3039], ["Au", "1d", 0.5, 0.5, 0.5]], "relaxed_in": "r²SCAN", "starting_structure": "a calculated one from the Alexandria database"}, "ground_state": {"method": "r²SCAN", "program": "our DFT code", "energy_above_hull_meV_per_atom": 48, "magnetic_order": "none"}, "run_times": {"this_property": ["Our DFT code, r²SCAN single point with Bader charges (10 atoms, 484 k-points): 27 s on 4 vCPUs (AMD EPYC)."]}}